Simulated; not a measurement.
{"formula": "Hf2In3", "space_group": "P4/m", "property": "orbital make-up of the electronic states", "method": {"name": "r²SCAN, with Löwdin's projections of the states", "program": "our DFT code", "known_error": "In our tests on 61 crystals, our DFT code and VASP agreed within 0.05 eV on a centre and 1 point on a share nine times in ten, but another choice of orbitals often changes a share by 10 to 60% of itself, and typically moves a centre by 0.1 eV, or by 0.3 for an early metal's d and 0.7 for a metal's p."}, "notes": ["Our DFT code projects the states on free atoms' orbitals, made orthogonal by Löwdin's method, and our own script averages over energy, so counts and shares are approximate.", "A shell's centre is the mean energy of the middle 80% of its filled states, over all its element's atoms, and its marks are the means around their 10% and 90% points. Its count includes its share of the bonds, so a formally empty shell has one too.", "Energies are from the Fermi level, and states are counted down to −17 eV. A shell may have gaps between its marks, so its centre is a mean and needn't be a level. Weight in a distant band can pull a mark far out, and the centre too.", "Densities of states are of both spins, and are converged to about 5%, except beside narrow peaks and in dips. Those at the Fermi level are averaged over about 0.1 eV, so beside a steep edge they take in its tail.", "The rest of the states lies in shells that aren't named, such as most elements' outer s, or in no orbital, as between the atoms. Most metals' empty p shells aren't projected on, so their neighbours' counts and shares take in part of that weight.", "These states are calculated without spin–orbit coupling, which would split Hf 5d and In 5p."], "values": {"filled_shells": {"Hf 5d": {"electrons_per_atom": 3.2, "centre_eV": -1.89, "lower_mark_eV": -5.5, "upper_mark_eV": -0.4}, "In 5s": {"electrons_per_atom": 1.0, "centre_eV": -6.16, "lower_mark_eV": -9.1, "upper_mark_eV": -2.4}, "In 5p": {"electrons_per_atom": 2.2, "centre_eV": -3.42, "lower_mark_eV": -7.6, "upper_mark_eV": -1.0}}, "states_at_the_fermi_level_per_eV_per_atom": 0.47, "mean_states_per_eV_per_atom_in_ranges_from_the_fermi_level": {"−1.5 to 0 eV": 0.6, "−0.3 to 0 eV": 0.45, "0 to 0.3 eV": 0.4, "0 to 1.5 eV": 0.45}, "shares_at_the_fermi_level_percent": {"Hf 5d": 69, "In 5p": 20, "In 5s": 5, "the rest": 6}, "states_at_the_fermi_level_per_eV_per_atom_of_its_element": {"Hf 5d": 0.82, "In 5s": 0.037, "In 5p": 0.16}}, "structure": {"cell": {"a": 6.947, "c": 4.483}, "sites": [["Hf", "4j", 0.198, 0.3794, 0], ["In", "1a", 0, 0, 0], ["In", "1d", 0.5, 0.5, 0.5], ["In", "4k", 0.1046, 0.6856, 0.5]], "relaxed_in": "r²SCAN", "starting_structure": "a calculated one, made by putting other elements into a structure from the Materials Project or the Crystallography Open Database and relaxing it with the learned potential PET-OMat"}, "ground_state": {"method": "r²SCAN", "program": "our DFT code", "energy_above_hull_meV_per_atom": 3, "magnetic_order": "none"}, "notes_on_the_results": {"notes": ["Within 1.5 eV of the Fermi level the density of states, per eV and atom and averaged over about 0.1 eV, is highest (0.85) at −0.85 eV. It stays above half of that from −2.63 to −0.28 eV, which reaches beyond those 1.5 eV. Within 1.5 eV of the Fermi level it is lowest (0.33) at +0.60 eV."]}, "run_times": {"this_property": ["Our DFT code, r²SCAN single point with density of states (10 atoms, 200 k-points, 1,500-point k-mesh for the density of states): 34 s on 16 vCPUs (AMD EPYC)."]}}